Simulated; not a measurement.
{"formula": "C12H13N3S", "space_group": "P-1", "property": "electric field gradients and quadrupole couplings", "method": {"name": "r²SCAN+rVV10", "program": "dft", "known_error": "In our tests on 74 crystals, 83 quadrupole couplings of various elements lay typically 10% from the measured ones, and within 25% four times in five, though small ones can be far off."}, "notes": ["The gradients are for atoms at rest. Vzz is the tensor's principal value of largest size. A coupling is the size of eQVzz/h, for the isotope's tabulated quadrupole moment Q (Stone, IAEA, INDC(NDS)-0833, 2021). A site's number counts its element's sites in the structure's order.", "Our tests had no ²H, and no ¹⁴N in a molecule. Where water or a CH₃, NH₃ or NH₄ group turns, a measured coupling is an average, and can be far smaller.", "The remaining notes are on the crystal's structure and ground state.", "In a crystal of molecules, the gap in r²SCAN+rVV10 was typically 35 to 45% narrower than by G₀W₀ in our tests."], "caution": "Some of these results are doubtful; see the notes after them.", "values": {"sites": {"C1": {"Vzz_1e21_V_per_m2": -1.21, "asymmetry": 0.84}, "C2": {"Vzz_1e21_V_per_m2": -1.63, "asymmetry": 0.51}, "C3": {"Vzz_1e21_V_per_m2": 2.43, "asymmetry": 0.12}, "C4": {"Vzz_1e21_V_per_m2": 2.84, "asymmetry": 0.27}, "C5": {"Vzz_1e21_V_per_m2": -2.48, "asymmetry": 0.28}, "C6": {"Vzz_1e21_V_per_m2": -2.29, "asymmetry": 0.37}, "C7": {"Vzz_1e21_V_per_m2": -3.09, "asymmetry": 0.31}, "C8": {"Vzz_1e21_V_per_m2": 2.89, "asymmetry": 0.15}, "C9": {"Vzz_1e21_V_per_m2": 1.0, "asymmetry": 0.1}, "C10": {"Vzz_1e21_V_per_m2": 2.74, "asymmetry": 0.24}, "C11": {"Vzz_1e21_V_per_m2": 2.94, "asymmetry": 0.11}, "C12": {"Vzz_1e21_V_per_m2": 3.1, "asymmetry": 0.06}, "H1": {"Vzz_1e21_V_per_m2": 2.87, "asymmetry": 0.05, "isotope": "2H", "quadrupole_coupling_size_MHz": 0.198, "highest_NQR_line_MHz": 0.151}, "H2": {"Vzz_1e21_V_per_m2": 2.92, "asymmetry": 0.11, "isotope": "2H", "quadrupole_coupling_size_MHz": 0.202, "highest_NQR_line_MHz": 0.157}, "H3": {"Vzz_1e21_V_per_m2": 2.81, "asymmetry": 0.03, "isotope": "2H", "quadrupole_coupling_size_MHz": 0.194, "highest_NQR_line_MHz": 0.147}, "H4": {"Vzz_1e21_V_per_m2": 2.75, "asymmetry": 0.02, "isotope": "2H", "quadrupole_coupling_size_MHz": 0.19, "highest_NQR_line_MHz": 0.143}, "H5": {"Vzz_1e21_V_per_m2": 2.88, "asymmetry": 0.05, "isotope": "2H", "quadrupole_coupling_size_MHz": 0.199, "highest_NQR_line_MHz": 0.151}, "H6": {"Vzz_1e21_V_per_m2": 2.78, "asymmetry": 0.02, "isotope": "2H", "quadrupole_coupling_size_MHz": 0.192, "highest_NQR_line_MHz": 0.145}, "H7": {"Vzz_1e21_V_per_m2": 2.87, "asymmetry": 0.06, "isotope": "2H", "quadrupole_coupling_size_MHz": 0.198, "highest_NQR_line_MHz": 0.151}, "H8": {"Vzz_1e21_V_per_m2": 2.84, "asymmetry": 0.1, "isotope": "2H", "quadrupole_coupling_size_MHz": 0.196, "highest_NQR_line_MHz": 0.152}, "H9": {"Vzz_1e21_V_per_m2": 2.74, "asymmetry": 0.03, "isotope": "2H", "quadrupole_coupling_size_MHz": 0.19, "highest_NQR_line_MHz": 0.144}, "H10": {"Vzz_1e21_V_per_m2": 2.79, "asymmetry": 0.05, "isotope": "2H", "quadrupole_coupling_size_MHz": 0.193, "highest_NQR_line_MHz": 0.147}, "H11": {"Vzz_1e21_V_per_m2": 2.9, "asymmetry": 0.06, "isotope": "2H", "quadrupole_coupling_size_MHz": 0.201, "highest_NQR_line_MHz": 0.154}, "H12": {"Vzz_1e21_V_per_m2": 2.86, "asymmetry": 0.08, "isotope": "2H", "quadrupole_coupling_size_MHz": 0.198, "highest_NQR_line_MHz": 0.152}, "H13": {"Vzz_1e21_V_per_m2": 2.75, "asymmetry": 0.03, "isotope": "2H", "quadrupole_coupling_size_MHz": 0.19, "highest_NQR_line_MHz": 0.144}, "N1": {"Vzz_1e21_V_per_m2": -8.4, "asymmetry": 0.94, "Vzz_axis": "at 45° to its shortest bond (to N)", "isotope": "14N", "quadrupole_coupling_size_MHz": 4.15, "highest_NQR_line_MHz": 4.09}, "N2": {"Vzz_1e21_V_per_m2": -5.15, "asymmetry": 0.5, "Vzz_axis": "at 87° to its shortest bond (to C)", "isotope": "14N", "quadrupole_coupling_size_MHz": 2.54, "highest_NQR_line_MHz": 2.23}, "N3": {"Vzz_1e21_V_per_m2": -8.95, "asymmetry": 0.24, "Vzz_axis": "at 64° to its shortest bond (to N)", "isotope": "14N", "quadrupole_coupling_size_MHz": 4.42, "highest_NQR_line_MHz": 3.58}, "S": {"Vzz_1e21_V_per_m2": -21.7, "asymmetry": 0.84, "isotope": "33S", "quadrupole_coupling_size_MHz": 36.4, "highest_NQR_line_MHz": 20.2}}}, "structure": {"cell": {"a": 5.941, "b": 7.135, "c": 13.182, "alpha": 100.16, "beta": 92.89, "gamma": 92.93}, "sites": [["C", "2i", 0.0188, 0.2231, 0.3189], ["C", "2i", 0.0314, 0.2355, 0.4295], ["C", "2i", 0.1158, 0.839, 0.9074], ["C", "2i", 0.1179, 0.3389, 0.7782], ["C", "2i", 0.1909, 0.2669, 0.2627], ["C", "2i", 0.2116, 0.2449, 0.5015], ["C", "2i", 0.2223, 0.2527, 0.6913], ["C", "2i", 0.2272, 0.3507, 0.8749], ["C", "2i", 0.4208, 0.3421, 0.3079], ["C", "2i", 0.4311, 0.1754, 0.7002], ["C", "2i", 0.4382, 0.2772, 0.885], ["C", "2i", 0.4614, 0.8112, 0.2025], ["H", "2i", 0.0437, 0.601, 0.2307], ["H", "2i", 0.1457, 0.825, 0.7182], ["H", "2i", 0.1357, 0.8552, 0.9912], ["H", "2i", 0.1521, 0.9773, 0.8854], ["H", "2i", 0.148, 0.4199, 0.9428], ["H", "2i", 0.2323, 0.7367, 0.8724], ["H", "2i", 0.2987, 0.8716, 0.1959], ["H", "2i", 0.3921, 0.2477, 0.4957], ["H", "2i", 0.4066, 0.4571, 0.3737], ["H", "2i", 0.5199, 0.3991, 0.2515], ["H", "2i", 0.4784, 0.7122, 0.039], ["H", "2i", 0.5109, 0.1079, 0.6323], ["H", "2i", 0.4853, 0.7682, 0.6643], ["N", "2i", 0.1118, 0.7582, 0.4203], ["N", "2i", 0.1154, 0.248, 0.5926], ["N", "2i", 0.1628, 0.767, 0.5181], ["S", "2i", 0.1715, 0.2468, 0.1285]], "relaxed_in": "r²SCAN+rVV10", "starting_structure": "a measured one from the Crystallography Open Database"}, "ground_state": {"method": "r²SCAN+rVV10", "program": "dft", "energy_above_hull_meV_per_atom": 236, "magnetic_order": "none"}, "notes_on_the_results": {"notes": ["By Löwdin's projections, N1's p orbital along the axis of Vzz holds 1.46 electrons, and the two across it 1.07 each on average; N2's p orbital along the axis of Vzz holds 1.43 electrons, and the two across it 1.15 each on average; N3's p orbital along the axis of Vzz holds 1.55 electrons, and the two across it 1.10 each on average. These counts move charge from anions to cations, so they compare only between sites with like neighbours, and to about 0.03 electron. In our tests such counts followed large changes of a gradient, but not always those of about 10%.", "Where the asymmetry is near 1, Vzz's sign and axis say little."]}, "run_times": {"this_property": ["r²SCAN+rVV10 single point with electric field gradients (58 atoms, 80 k-points): 18 s on 16 vCPUs (AMD EPYC).", "r²SCAN+rVV10 single point (58 atoms, 80 k-points): 45 s on 16 vCPUs (Intel Xeon).", "Together these used 17 vCPU-minutes."]}}